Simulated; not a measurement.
{"formula": "Sr4BiAsN", "space_group": "Cmcm", "property": "orbital make-up of the electronic states", "method": {"name": "r²SCAN+rVV10, with Löwdin's projections of the states", "program": "our DFT code", "known_error": "In our tests on 61 crystals, our DFT code and VASP agreed within 0.05 eV on a centre and 1 point on a share nine times in ten, but another choice of orbitals often changes a share by 10 to 60% of itself, and typically moves a centre by 0.1 eV, or by 0.3 for an early metal's d and 0.7 for a metal's p."}, "notes": ["Our DFT code projects the states on free atoms' orbitals, made orthogonal by Löwdin's method, and our own script averages over energy, so counts and shares are approximate.", "A shell's centre is the mean energy of the middle 80% of its filled states, over all its element's atoms, and its marks are the means around their 10% and 90% points. Its count includes its share of the bonds, so a formally empty shell has one too.", "What a shell has below the lowest energy that is counted, as in the 2s bands of N, O and F, is left out, so its count can be short.", "Energies are from the Fermi level, and states are counted down to −12 eV, or −17 for Bi 6s and As 4s. A shell may have gaps between its marks, so its centre is a mean and needn't be a level. Weight in a distant band can pull a mark far out, and the centre too.", "Densities of states are of both spins, and are converged to about 5%, except beside narrow peaks and in dips. Those at the Fermi level are averaged over about 0.1 eV, so beside a steep edge they take in its tail.", "The rest of the states lies in shells that aren't named, such as most elements' outer s, or in no orbital, as between the atoms. Most metals' empty p shells aren't projected on, so their neighbours' counts and shares take in part of that weight.", "The empty d shell of Sr is projected on for the shares, and not for the counts.", "The d shell of Sr is wide enough to take in part of the neighbours' states, so its weight at the Fermi level can be too high.", "These states are calculated without spin–orbit coupling, which would split Bi 6p."], "caution": "The crystal's structure or ground state is in some doubt; see the notes after the results.", "structure": {"cell": {"a": 7.06, "b": 16.736, "c": 7.074}, "sites": [["Sr", "4c", 0, 0.0775, 0.25], ["Sr", "4c", 0, 0.4108, 0.25], ["Sr", "8d", 0.25, 0.25, 0], ["Bi", "4c", 0, 0.608, 0.25], ["As", "4c", 0, 0.8833, 0.25], ["N", "4c", 0, 0.2509, 0.25]], "relaxed_in": "r²SCAN+rVV10", "starting_structure": "a calculated one from the Alexandria database"}, "values": {"filled_shells": {"Bi 6s": {"electrons_per_atom": 1.8, "centre_eV": -9.53, "lower_mark_eV": -9.7, "upper_mark_eV": -9.4}, "Bi 6p": {"electrons_per_atom": 4.8, "centre_eV": -0.87, "lower_mark_eV": -1.9, "upper_mark_eV": -0.2}, "As 4s": {"electrons_per_atom": 1.8, "centre_eV": -8.91, "lower_mark_eV": -9.0, "upper_mark_eV": -8.8}, "As 4p": {"electrons_per_atom": 4.8, "centre_eV": -0.75, "lower_mark_eV": -1.7, "upper_mark_eV": -0.3}, "N 2p": {"electrons_per_atom": 4.7, "centre_eV": -1.17, "lower_mark_eV": -2.0, "upper_mark_eV": -0.4}}, "states_at_the_fermi_level_per_eV_per_atom": 0.53, "mean_states_per_eV_per_atom_in_ranges_from_the_fermi_level": {"−1.5 to 0 eV": 1.19, "−0.3 to 0 eV": 0.82, "0 to 0.3 eV": 0.35, "0 to 1.5 eV": 0.095}, "shares_at_the_fermi_level_percent": {"N 2p": 30, "Bi 6p": 25, "As 4p": 23, "Sr 4d": 18, "the rest": 4}, "states_at_the_fermi_level_per_eV_per_atom_of_its_element": {"Sr 4d": 0.16, "Bi 6s": 0.004, "Bi 6p": 0.94, "As 4s": 0.003, "As 4p": 0.83, "N 2p": 1.12}}, "ground_state": {"method": "r²SCAN+rVV10", "program": "our DFT code", "energy_above_hull_meV_per_atom": 106, "magnetic_order": "ferromagnetic", "kind_of_order_is_decided_in_this_method": false}, "notes_on_the_results": {"notes": ["Within 1.5 eV of the Fermi level the density of states, per eV and atom and averaged over about 0.1 eV, is highest (2.16) at −0.65 eV. It stays above half of that from −1.03 to −0.28 eV. Within 1.5 eV of the Fermi level it is lowest (0.000) at +1.25 eV.", "The remaining notes are on the crystal's structure and ground state.", "The magnetic order is undecided, since the lowest states are too close to rank with confidence. DFT often gives a metal weak moments that the real one lacks, so this one's may not be real."]}, "run_times": {"this_property": ["Our DFT code, r²SCAN+rVV10 single point with density of states, 2 runs (14 atoms, 180 k-points, 10×10×10 k-mesh for the density of states, spin-polarised): 2.4 to 3.0 min each on 16 vCPUs (Intel Xeon).", "Of these, the runs added for the analysis of the shells (methods run: r²SCAN+rVV10) used 47 vCPU-minutes.", "Of these, the runs added for the analysis of the Fermi level (methods run: r²SCAN+rVV10) used 38 vCPU-minutes.", "A calculation may also rest on runs that weren't added for it."]}}